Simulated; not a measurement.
{"formula": "CaCTeO5", "space_group": "Pbca", "property": "lattice thermal conductivity", "of": {"temperature_K": 300}, "method": {"name": "the phonons' Boltzmann equation with three-phonon, four-phonon and isotope scattering, and wave-like tunnelling between branches, on forces from r²SCAN", "program": "The DFT code, phono3py 4.13 and FourPhonon 1.3, with our own scripts for the force constants", "known_error": "In our test of r²SCAN near 300 K on 44 crystals that are bonded in three dimensions, it lay typically 13% above single crystals' measured values and 50% above polycrystals', and one in ten was off by a factor of 2."}, "notes": ["The conductivity is a mean over directions, for the perfect lattice as it is at 0 K, whether or not that survives to this temperature.", "The force constants were fitted to the forces in 36 randomly displaced supercells, with Born charges found by perturbation theory with r²SCAN.", "The strongest bonds set the cubic forces' share, which says little of a loosely held atom.", "The carriers' medians are weighted by the heat that each mode carries, and that of the free path needn't be the product of the other two. These medians follow whichever modes still carry the heat, so more scattering can raise them.", "Branches are counted from the lowest at each wavevector.", "The phonons' mesh has 63 wavevectors, and a listed mode's share of the heat is that of all its equivalent wavevectors together. The modes nearest Γ also stand for the longer waves that the mesh misses, so their shares, and those of the lowest frequencies, depend on the mesh.", "Tunnelling between branches is in the conductivity, and is left out of the shares of the heat and of the medians.", "Wavevectors q are in the reciprocal axes of the conventional cell.", "The values leave out spin–orbit coupling.", "The remaining notes are on the crystal's structure and ground state.", "The gap in r²SCAN is typically 20 to 30% too narrow, by our tests."], "values": {"conductivity_W_per_m_K": 1.7, "conductivity_by_axis_W_per_m_K": {"a": 1.7, "b": 2.0, "c": 1.5}, "isotopically_pure_conductivity_W_per_m_K": 1.8, "conductivity_in_100_nm_grains_W_per_m_K": 1.5, "conductivity_by_axis_within_one_100_nm_grain_W_per_m_K": {"a": 1.4, "b": 1.8, "c": 1.3}, "frequency_below_which_heat_is_carried_in_100_nm_grains_cm-1": {"50%": 50, "90%": 181}, "percent_of_heat_by_the_lowest_three_branches_in_100_nm_grains": 58, "lattice_thermal_diffusivity_mm2_per_s": 0.79, "isochoric_heat_capacity_MJ_per_m3_K": 2.22, "heat_carriers": {"median_free_path_nm": 21, "median_speed_km_per_s": 2.6, "median_lifetime_ps": 6.9, "percent_of_heat_capacity_that_carries_half_the_heat": 0.65}, "frequency_below_which_heat_is_carried_cm-1": {"50%": 45, "90%": 147}, "percent_of_heat_by_frequency_cm-1": {"0 to 50": 54, "50 to 75": 24, "75 to 100": 5, "100 to 125": 4, "125 to 150": 2, "150 to 175": 1, "175 to 200": 2, "200 to 225": 1, "225 to 250": 1, "over 250": 4}, "percent_of_heat_by_branch": {"1": 29, "2": 22, "3": 12, "4": 4, "5": 8, "6": 1, "7 to 192": 23}, "modes_that_carry_the_most_heat": [{"branch": 3, "at": "q = (1/7, 0, 0)", "equivalent_wavevectors": 2, "frequency_cm-1": 28, "speed_km_per_s": 3.9, "lifetime_ps": 25, "percent_of_heat": 5.6}, {"branch": 1, "at": "q = (1/7, 0, 1/3)", "equivalent_wavevectors": 4, "frequency_cm-1": 29, "speed_km_per_s": 2.6, "lifetime_ps": 16, "percent_of_heat": 4.5}, {"branch": 1, "at": "q = (1/7, 1/3, 1/3)", "equivalent_wavevectors": 8, "frequency_cm-1": 41, "speed_km_per_s": 2.8, "lifetime_ps": 7.9, "percent_of_heat": 4.5}, {"branch": 5, "at": "q = (1/7, 1/3, 0)", "equivalent_wavevectors": 4, "frequency_cm-1": 61, "speed_km_per_s": 4.4, "lifetime_ps": 5.5, "percent_of_heat": 4.3}, {"branch": 3, "at": "q = (0, 1/3, 0)", "equivalent_wavevectors": 2, "frequency_cm-1": 50, "speed_km_per_s": 4.7, "lifetime_ps": 6.8, "percent_of_heat": 4.0}, {"branch": 2, "at": "q = (1/7, 1/3, 1/3)", "equivalent_wavevectors": 8, "frequency_cm-1": 47, "speed_km_per_s": 2.7, "lifetime_ps": 6.4, "percent_of_heat": 3.4}, {"branch": 1, "at": "q = (1/7, 1/3, 0)", "equivalent_wavevectors": 4, "frequency_cm-1": 30, "speed_km_per_s": 2.7, "lifetime_ps": 11, "percent_of_heat": 3.3}, {"branch": 2, "at": "q = (0, 1/3, 0)", "equivalent_wavevectors": 2, "frequency_cm-1": 31, "speed_km_per_s": 3.1, "lifetime_ps": 13, "percent_of_heat": 3.3}], "heat_capacity_weighted_anharmonic_linewidth_percent_of_frequency": 2.6, "cubic_forces_at_classical_thermal_displacements_percent_of_harmonic": 13, "four_phonon_percent_of_heat_carrying_phonons_scattering": 11, "tunnelling_percent_of_conductivity": 25}, "structure": {"cell": {"a": 6.94, "b": 11.176, "c": 10.588}, "sites": [["Ca", "8c", 0.0189, 0.1721, 0.01], ["C", "8c", 0.2353, 0.2385, 0.2439], ["Te", "8c", 0.0922, 0.5154, 0.8665], ["O", "8c", 0.0213, 0.6086, 0.0263], ["O", "8c", 0.1426, 0.1391, 0.2252], ["O", "8c", 0.1572, 0.5031, 0.4194], ["O", "8c", 0.2199, 0.7301, 0.8574], ["O", "8c", 0.2272, 0.6961, 0.6492]], "relaxed_in": "r²SCAN", "starting_structure": "a measured one from the Crystallography Open Database"}, "ground_state": {"method": "r²SCAN", "program": "dft", "energy_above_hull_meV_per_atom": 0, "magnetic_order": "none"}, "notes_on_the_results": {"notes": ["The conductivity would be 11% higher without four-phonon scattering, and unchanged in the relaxation-time approximation.", "Our own correction for the longest sound waves, which phono3py's mesh samples poorly, gives 15% of the conductivity.", "The grains' walls are taken to scatter every phonon. The conductivity in grains includes 0.44 W/(m K) of tunnelling, which was calculated again with the walls' scattering added to the modes' widths. The values by axis within one grain include tunnelling.", "Tunnelling isn't calculated again for the mean values without four-phonon scattering and with one isotope of each element, but is held at 0.44 W/(m K).", "By the fitted force constants, the lowest optical mode at Γ is 59 cm⁻¹, moving the atoms mostly along b, with 62% of its kinetic energy on Te, 22% on O and 15% on Ca; and the lowest mode of the waves that double the cell, at q = (0, 0, 1/2), is 40 cm⁻¹, moving the atoms mostly along b, with 55% of its kinetic energy on Te, 27% on O and 15% on Ca. A mode can be low because its atoms are heavy, so these shares needn't show which atom is held most loosely.", "A separate calculation of its harmonic spectrum, by frozen waves, found no imaginary mode at its own wavevectors."]}, "run_times": {"this_property": ["Drawing of randomly displaced supercells: 7 s on 4 vCPUs (AMD EPYC).", "r²SCAN single point, 40 runs: from 14 s (192 atoms, 1 k-point) to 72 s (320 atoms, 2 k-points) on 16 vCPUs (AMD EPYC), summing to 23 min.", "r²SCAN DFPT permittivity and Born charges with their ground state (64 atoms, 12 k-points, further k-points of its own for the field's response): 56 s on 16 vCPUs (AMD EPYC).", "phono3py and FourPhonon, phonon Boltzmann transport with three-phonon scattering and randomly sampled four-phonon processes, after a fit of force constants to given forces (64 atoms, 63 three-phonon q-points): 15 min on 16 vCPUs (AMD EPYC).", "Together these used 10 vCPU-hours."]}}